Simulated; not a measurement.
{"material": "amorphous Ta₀.₆Mg₀.₄O₁.₉ on GaN", "family": "amorphous insulators on GaN and silicon carbide", "design": {"channel": "GaN", "host": "Ta", "guest": "Mg", "share": 0.4, "nitrogen": 0}, "what": "one cell of amorphous Ta₀.₆Mg₀.₄O₁.₉", "formula": "Mg15Ta22O70", "method": "Quenched from the melt with the learned potential PET-MAD, which also gave the vibrations, and relaxed with its cell in r²SCAN (our DFT code). The gap with vibrations is from one snapshot, so its difference from the gap at rest is noisy. A gap is at Γ. It passes over one filled level for every 20 anions, and up to as many empty ones that are spread over fewer than ten atoms. The optical permittivity is from r²SCAN in VASP.", "check_against_measurements": {"summary": "Barriers for holes were compared with 18 photoemission values from three groups, mostly of simple oxides on GaN. A change of insulator within one group's values was 0.63 eV off, against 1.03 eV for predicting no change, but among the metal oxides alone it was hardly better than predicting no change. Barriers for electrons failed the same check (1.6 eV off, no better than no change), and oxynitrides, the interface's own dipole and the other properties are unchecked.", "properties": {"barrier for holes": {"bar": "missed, with an error in a change of 0.63 eV, where 0.5 was allowed and predicting no change gives 1.03", "least_change_taken_as_resolved": "0.65 eV"}}, "failed": {"barrier for electrons": "an error in a change of 1.63 eV, against a bar of 0.50 and 1.60 for predicting no change"}}, "known_limit": "Against 12 measured cases on GaN and SiC, ten of this method's conduction edges were within about 0.8 eV, as often high as low. MgO's was about 3 eV too low, and that of an oxide of Al and Ti 1.5 eV too high. So a change in the barrier for electrons between insulators was no better than predicting none.", "caveats": ["By our own rule, a cell is partly crystallised if its cations' strongest Bragg peak is over half a perfect crystal's. Glassy ones have 0.15 to 0.4 of it, and some lie between.", "The hybrid's gaps of these glasses can miss those of real films by about 2 eV either way. Silica's is 9.9 eV against a measured 8.9 (Afanas'ev and Stesmans, 2000), and MgO's barriers on GaN are 2.3 eV for holes and 0.1 for electrons, against a measured 1.2 and 2.8 (Supardan and colleagues, 2019)."], "quench_ps": 14.4, "partly_crystallised": false, "density_g_cm3": 5.985, "optical_permittivity_zz": 3.511, "gap_ev": {"r2scan": 4.182, "hse06": 5.275, "dielectric_dependent_pbe0": 6.375, "dielectric_dependent_pbe0_with_vibrations": 6.192}, "cations": {"Mg": {"anions_around": 4.933, "median_bond_angstrom": 2.034}, "Ta": {"anions_around": 5.455, "median_bond_angstrom": 1.953}}, "largest_force_left_ev_angstrom": 0.014, "structure_from_learned_potential": {"lattice_angstrom": [[11.473, 0.0, 0.0], [0.0, 11.473, 0.0], [0.0, 0.0, 11.473]], "sites_fractional": [["O", 0.2435, 0.4826, 0.4207], ["O", 0.5898, 0.3471, 0.2605], ["O", 0.4133, 0.5737, 0.3014], ["O", 0.2597, 0.9134, 0.6503], ["O", 0.589, 0.0845, 0.6785], ["O", 0.8742, 0.2088, 0.5763], ["Mg", 0.817, 0.1853, 0.062], ["Mg", 0.9655, 0.9616, 0.2339], ["Ta", 0.2137, 0.8155, 0.3074], ["Mg", 0.2169, 0.9089, 0.0493], ["Mg", 0.8867, 0.8729, 0.7688], ["Mg", 0.3564, 0.6043, 0.4606], ["Ta", 0.2396, 0.6326, 0.9174], ["O", 0.0392, 0.4374, 0.5212], ["O", 0.1244, 0.2383, 0.0865], ["O", 0.016, 0.8724, 0.6429], ["Ta", 0.0665, 0.2811, 0.2382], ["O", 0.2504, 0.3765, 0.6561], ["O", 0.8357, 0.0369, 0.7466], ["Ta", 0.1549, 0.7892, 0.6156], ["O", 0.8803, 0.0307, 0.3839], ["O", 0.6231, 0.6062, 0.8195], ["Ta", 0.289, 0.5118, 0.2249], ["Mg", 0.1162, 0.4162, 0.7568], ["O", 0.5118, 0.0269, 0.8795], ["O", 0.6187, 0.9296, 0.0914], ["O", 0.1117, 0.5379, 0.8826], ["O", 0.6591, 0.1512, 0.4501], ["O", 0.164, 0.7606, 0.9718], ["Ta", 0.844, 0.4598, 0.0609], ["Ta", 0.7774, 0.8852, 0.026], ["Ta", 0.5182, 0.1635, 0.5323], ["O", 0.9613, 0.3515, 0.7196], ["Ta", 0.3516, 0.2892, 0.757], ["O", 0.5099, 0.084, 0.2343], ["O", 0.7633, 0.755, 0.1254], ["O", 0.1028, 0.9252, 0.4227], ["O", 0.4192, 0.5895, 0.6132], ["Mg", 0.6887, 0.4663, 0.3261], ["O", 0.3265, 0.1282, 0.7543], ["O", 0.2025, 0.2972, 0.8619], ["O", 0.0584, 0.1318, 0.7622], ["Ta", 0.4703, 0.2505, 0.2399], ["Ta", 0.8905, 0.3717, 0.549], ["O", 0.12, 0.4399, 0.2482], ["O", 0.9316, 0.5551, 0.3415], ["O", 0.7684, 0.3673, 0.4392], ["O", 0.937, 0.2016, 0.9285], ["Mg", 0.4598, 0.9226, 0.2701], ["O", 0.3042, 0.9813, 0.346], ["O", 0.7989, 0.4799, 0.6387], ["Mg", 0.9907, 0.6731, 0.954], ["O", 0.8495, 0.7125, 0.7275], ["O", 0.861, 0.5419, 0.9026], ["Ta", 0.6757, 0.0704, 0.8164], ["O", 0.4799, 0.2189, 0.0686], ["O", 0.4653, 0.2851, 0.6286], ["O", 0.7137, 0.9128, 0.8706], ["O", 0.7169, 0.6469, 0.3585], ["O", 0.6379, 0.6641, 0.6067], ["O", 0.776, 0.8498, 0.5163], ["Mg", 0.1856, 0.0637, 0.6771], ["O", 0.1864, 0.6935, 0.7372], ["O", 0.0713, 0.6785, 0.504], ["O", 0.4773, 0.8281, 0.682], ["O", 0.5295, 0.8335, 0.4168], ["O", 0.3476, 0.7987, 0.2285], ["Ta", 0.5118, 0.048, 0.0491], ["Ta", 0.4957, 0.6722, 0.7224], ["Ta", 0.7751, 0.5826, 0.7645], ["Ta", 0.9016, 0.195, 0.7529], ["O", 0.2765, 0.7616, 0.4759], ["O", 0.0636, 0.1021, 0.2598], ["Mg", 0.4302, 0.9926, 0.7303], ["Ta", 0.8109, 0.1758, 0.3791], ["O", 0.7412, 0.2295, 0.7911], ["Mg", 0.396, 0.8732, 0.5271], ["O", 0.9191, 0.8017, 0.3053], ["Mg", 0.5849, 0.2972, 0.9548], ["O", 0.9319, 0.343, 0.1292], ["O", 0.1842, 0.1462, 0.5296], ["O", 0.7771, 0.1874, 0.2279], ["Mg", 0.2598, 0.317, 0.4871], ["O", 0.1718, 0.6509, 0.2865], ["O", 0.3742, 0.9725, 0.0718], ["Ta", 0.0827, 0.5515, 0.4041], ["O", 0.201, 0.2442, 0.3352], ["O", 0.7309, 0.3631, 0.0043], ["O", 0.2844, 0.567, 0.0659], ["O", 0.672, 0.1336, 0.9764], ["O", 0.905, 0.8179, 0.9378], ["O", 0.1609, 0.0339, 0.9525], ["O", 0.4268, 0.0352, 0.5426], ["Ta", 0.1077, 0.1796, 0.9331], ["O", 0.8643, 0.0024, 0.0954], ["O", 0.3484, 0.3623, 0.2019], ["O", 0.9559, 0.2776, 0.3685], ["Ta", 0.1756, 0.0757, 0.3839], ["Ta", 0.8543, 0.6703, 0.2376], ["Mg", 0.9352, 0.8895, 0.4734], ["O", 0.9457, 0.6086, 0.108], ["O", 0.1216, 0.8819, 0.19], ["O", 0.7543, 0.5214, 0.1804], ["O", 0.3908, 0.6555, 0.8516], ["O", 0.4581, 0.3498, 0.8585], ["O", 0.4237, 0.2373, 0.407], ["Ta", 0.6619, 0.7529, 0.4734]]}, "structure_after_r2scan": {"lattice_angstrom": [[11.804, 0.43, -0.065], [0.43, 11.515, 0.024], [-0.065, 0.024, 11.172]], "sites_fractional": [["O", 0.2442, 0.4831, 0.4196], ["O", 0.574, 0.3585, 0.2784], ["O", 0.3948, 0.5718, 0.2818], ["O", 0.2456, 0.9152, 0.6341], ["O", 0.6032, 0.0672, 0.6752], ["O", 0.8769, 0.2084, 0.5764], ["Mg", 0.8165, 0.1868, 0.0651], ["Mg", 0.9688, 0.966, 0.2377], ["Ta", 0.2046, 0.8092, 0.3003], ["Mg", 0.2445, 0.9083, 0.0577], ["Mg", 0.8977, 0.8702, 0.7773], ["Mg", 0.3573, 0.5973, 0.4511], ["Ta", 0.2356, 0.6361, 0.8959], ["O", 0.0527, 0.439, 0.5301], ["O", 0.1254, 0.2467, 0.0879], ["O", 0.0056, 0.8664, 0.6382], ["Ta", 0.0629, 0.2836, 0.239], ["O", 0.2574, 0.3753, 0.6555], ["O", 0.8463, 0.0365, 0.7557], ["Ta", 0.1496, 0.7955, 0.6009], ["O", 0.8821, 0.0366, 0.3885], ["O", 0.6222, 0.5932, 0.818], ["Ta", 0.2751, 0.509, 0.212], ["Mg", 0.1099, 0.4205, 0.7411], ["O", 0.5273, 0.0334, 0.8851], ["O", 0.64, 0.9443, 0.1034], ["O", 0.101, 0.5553, 0.8646], ["O", 0.6586, 0.1557, 0.4525], ["O", 0.2034, 0.7768, 0.9566], ["Ta", 0.833, 0.4556, 0.0603], ["Ta", 0.792, 0.8872, 0.0324], ["Ta", 0.5187, 0.1563, 0.5349], ["O", 0.964, 0.3436, 0.7135], ["Ta", 0.3485, 0.2826, 0.7662], ["O", 0.5026, 0.0875, 0.2508], ["O", 0.7616, 0.7527, 0.1202], ["O", 0.0964, 0.919, 0.4194], ["O", 0.4548, 0.5866, 0.5877], ["Mg", 0.6827, 0.4661, 0.3286], ["O", 0.3323, 0.1207, 0.7624], ["O", 0.1925, 0.2931, 0.8559], ["O", 0.0573, 0.1218, 0.7676], ["Ta", 0.4686, 0.2572, 0.2503], ["Ta", 0.9059, 0.369, 0.5386], ["O", 0.1144, 0.4397, 0.2498], ["O", 0.9306, 0.5508, 0.3508], ["O", 0.7683, 0.3652, 0.4433], ["O", 0.938, 0.2072, 0.9327], ["Mg", 0.4396, 0.9286, 0.2648], ["O", 0.2952, 0.9762, 0.3581], ["O", 0.8208, 0.4965, 0.6207], ["Mg", 0.9643, 0.6465, 0.9345], ["O", 0.8579, 0.711, 0.7494], ["O", 0.8458, 0.5275, 0.8957], ["Ta", 0.6865, 0.0734, 0.8179], ["O", 0.4944, 0.2252, 0.0785], ["O", 0.4727, 0.2661, 0.6493], ["O", 0.7285, 0.9137, 0.8746], ["O", 0.7166, 0.6539, 0.3616], ["O", 0.6554, 0.6815, 0.6221], ["O", 0.7643, 0.8599, 0.5009], ["Mg", 0.1948, 0.0662, 0.6891], ["O", 0.1945, 0.6937, 0.72], ["O", 0.0707, 0.6853, 0.492], ["O", 0.4659, 0.8218, 0.6889], ["O", 0.5189, 0.8342, 0.4138], ["O", 0.3329, 0.8052, 0.2139], ["Ta", 0.5254, 0.0549, 0.0581], ["Ta", 0.4969, 0.663, 0.7204], ["Ta", 0.7706, 0.5902, 0.7479], ["Ta", 0.9019, 0.1934, 0.7547], ["O", 0.2753, 0.7566, 0.4674], ["O", 0.0552, 0.109, 0.262], ["Mg", 0.4531, 0.9921, 0.7344], ["Ta", 0.8052, 0.1833, 0.3887], ["O", 0.7419, 0.2294, 0.7855], ["Mg", 0.3818, 0.8777, 0.5224], ["O", 0.9156, 0.7977, 0.2971], ["Mg", 0.5832, 0.3051, 0.9593], ["O", 0.9263, 0.3397, 0.1365], ["O", 0.1718, 0.1459, 0.538], ["O", 0.7738, 0.2015, 0.2331], ["Mg", 0.2584, 0.3174, 0.4833], ["O", 0.1625, 0.6498, 0.2749], ["O", 0.3967, 0.9757, 0.081], ["Ta", 0.0836, 0.5491, 0.404], ["O", 0.1971, 0.2351, 0.338], ["O", 0.7249, 0.3602, 0.0113], ["O", 0.2694, 0.5556, 0.0498], ["O", 0.6766, 0.1394, 0.9783], ["O", 0.9205, 0.8129, 0.9513], ["O", 0.1786, 0.0406, 0.9632], ["O", 0.4322, 0.0321, 0.5499], ["Ta", 0.1077, 0.1802, 0.9337], ["O", 0.8683, 0.0075, 0.0987], ["O", 0.3374, 0.3537, 0.2028], ["O", 0.9575, 0.2841, 0.3814], ["Ta", 0.1654, 0.0737, 0.3919], ["Ta", 0.8506, 0.6658, 0.2389], ["Mg", 0.9249, 0.8856, 0.4704], ["O", 0.9345, 0.5944, 0.1049], ["O", 0.119, 0.8904, 0.1825], ["O", 0.7493, 0.5242, 0.1843], ["O", 0.3873, 0.6262, 0.8348], ["O", 0.4426, 0.3474, 0.8725], ["O", 0.417, 0.2447, 0.4209], ["Ta", 0.6568, 0.7625, 0.4741]]}, "run_times": ["r²SCAN and HSE06 on the channel's crystal in our DFT code (4 atoms): 11 s on 16 vCPUs (Intel Xeon).", "melt, quench and vibrations of the glass with PET-MAD, 6 runs (107 atoms): 2,184 to 2,443 s each on 4 vCPUs (AMD EPYC).", "r²SCAN relaxation of the glass in our DFT code, 6 runs (107 atoms): 145 to 549 s each on 16 vCPUs (AMD EPYC, Intel Xeon).", "levels of the glass in our DFT code, once with HSE06 and twice with dielectric-dependent PBE0, 6 runs (107 atoms): 219 to 254 s each on 16 vCPUs (AMD EPYC).", "melt and quench of the insulator on the channel with PET-MAD, 10 runs (293 atoms): 754 to 2,366 s each on 16 vCPUs (AMD EPYC, Intel Xeon).", "r²SCAN relaxation of the stack in our DFT code, 10 runs (383 atoms): 491 to 1,265 s each on 16 vCPUs (AMD EPYC, Intel Xeon)."]}